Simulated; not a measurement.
{"formula": "Fe2Ru2Ir5", "space_group": "C2/m", "property": "Mössbauer parameters", "of": {"nucleus": "99Ru"}, "method": {"name": "r²SCAN", "program": "dft", "known_error": "In our tests its isomer shifts missed 11 measured ones by 0.06 mm/s on average, of a range of 1.9."}, "notes": ["The parameters are for atoms at rest. Velocities are for the γ ray of 89.4 keV. The coupling is eQVzz, for the excited level's tabulated quadrupole moment Q of +231 mb (Stone, IAEA, INDC(NDS)-0833, 2021).", "The hyperfine field rests on the calculated magnetic order, leaves out its orbital and dipolar parts, which can be as large, and isn't given as a value. In our tests on two oxides, with parallel spins, it was 0.9 and 2.9 times the measured one.", "The isomer shift is against Ru metal, from the density at the nucleus by a straight line that is fitted to the measured shifts of 11 sites. Four of those are complex ions, which we calculated in salts of our own choice. We haven't compared this nucleus's calculated couplings with measured ones.", "Spin–orbit coupling is left out, which can move the gradients at and beside Ir. In our tests it moved some heavy elements' by next to nothing, and Bi's in Bi₂Se₃ by over half.", "The gradients are those of the magnetic state, whose order, uneven filling of the orbitals or slight distortion can give a site a gradient or an asymmetry that the structure's symmetry forbids.", "The remaining notes are on the crystal's structure and ground state.", "r²SCAN puts the magnetic metals Cr, Fe and Co too low in energy beside many of their compounds, so one that has been made can seem unstable, most of all where that element is among its competing phases.", "r²SCAN can give a metal moments that are too large, or that the real one lacks, and can choose the wrong order."], "values": {"sites": {"Ru": {"isomer_shift_mm_per_s": -0.08, "quadrupole_coupling_mm_per_s": 0.05, "Vzz_1e21_V_per_m2": 0.7, "asymmetry": 0.41, "Vzz_axis": "at 53° to its shortest bond (to Fe)", "contact_hyperfine_field_T": null}}}, "structure": {"cell": {"a": 11.195, "b": 3.813, "c": 6.036, "beta": 107.83}, "sites": [["Fe", "4i", 0.2206, 0, 0.3293], ["Ru", "4i", 0.3316, 0, 0.0056], ["Ir", "2a", 0, 0, 0], ["Ir", "4i", 0.1155, 0, 0.6705], ["Ir", "4i", 0.441, 0, 0.6671]], "relaxed_in": "r²SCAN", "starting_structure": "a calculated one from the Alexandria database"}, "ground_state": {"method": "r²SCAN", "program": "dft", "energy_above_hull_meV_per_atom": 85, "magnetic_order": "antiferromagnetic"}, "notes_on_the_results": {"notes": ["At Ru the calculation gives a contact hyperfine field of size 1.1 T.", "By Löwdin's projections, Ru's d orbitals hold 7.26 electrons, and dxy + dx²−y² − (dxz + dyz)/2 − dz² is 0.00, with z along the axis of Vzz. These counts move charge from anions to cations, so they compare only between sites with like neighbours, and to about 0.03 electron. A positive imbalance makes Vzz more positive, but uneven p orbitals, which aren't counted, often outweigh it."]}, "run_times": {"this_property": ["r²SCAN single point with electric field gradients, 2 runs (9 atoms, spin-polarised): 3.8 min (1,617 k-points) and 9.2 min (3,402 k-points) on 16 vCPUs (Intel Xeon).", "r²SCAN single point (9 atoms, 784 k-points, spin-polarised): 1.9 min on 16 vCPUs (AMD EPYC).", "Together these used 3.9 vCPU-hours."]}}